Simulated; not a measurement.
{"formula": "MoMn2B4", "space_group": "Immm", "property": "plasma frequency and Fermi velocity", "method": {"name": "r²SCAN", "program": "The DFT code and BoltzTraP2 26.3.1", "known_error": "In our tests on 28 metals, its plasma frequencies missed the measured ones by 13% in the median and were mostly too high, most of all in the magnets Fe and FeSn, at 1.7 and 2.6 times the measured."}, "notes": ["BoltzTraP2 interpolated the bands from 554 irreducible k-points. The sums over the Fermi surface are at 300 K, without spin–orbit coupling. The plasma frequency is Drude's, unscreened. All electrons are taken to have one mean free path λ, which isn't calculated. Correlations that make electrons heavier are left out.", "These are the figures of the magnetic order that is given, and can change much with that order.", "The remaining notes are on the crystal's structure and ground state.", "r²SCAN can give a metal moments that are too large, or that the real one lacks, and can choose the wrong order."], "values": {"plasma_frequency_eV": 4.54, "rms_fermi_velocity_1e5_m_per_s": 4.62, "resistivity_times_mean_free_path_1e-16_ohm_m2": 11.6, "lowest_plasma_frequency_eV": 4.17, "highest_plasma_frequency_eV": 4.76, "resistivity_times_mean_free_path_along_best_axis_1e-16_ohm_m2": 10.2, "resistivity_times_mean_free_path_along_worst_axis_1e-16_ohm_m2": 14.1, "spin_polarisation_of_current_percent": -18}, "structure": {"cell": {"a": 3.006, "b": 3.084, "c": 12.892}, "sites": [["Mo", "2a", 0, 0, 0], ["Mn", "4j", 0.5, 0, 0.1867], ["B", "4i", 0, 0, 0.4288], ["B", "4j", 0.5, 0, 0.3542]], "relaxed_in": "r²SCAN", "starting_structure": "a calculated one from the Materials Project"}, "ground_state": {"method": "r²SCAN", "program": "dft", "energy_above_hull_meV_per_atom": 12, "magnetic_order": "ferromagnetic"}, "notes_on_the_results": {"notes": ["The plasma frequency is 4.76 eV along a, 4.68 along b and 4.17 along c, with a root mean square of 4.54.", "The resistivity times λ is 10.2 × 10⁻¹⁶ Ω m² along a, 11.0 along b and 14.1 along c, with a harmonic mean of 11.6.", "The mean plasma frequency is 2.91 eV for the majority spin and 3.49 eV for the minority spin, which add in squares. In these sums the two spins have 0.12 and 0.19 states per eV and atom, with root-mean-square velocities of 4.79 and 4.52 × 10⁵ m/s. With one relaxation time, the current's spin polarisation is 18%, in favour of the minority spin."]}, "run_times": {"this_property": ["r²SCAN single point with band energies, 3 runs (7 atoms, 1,536 k-points, spin-polarised): from 18 s (bands at 554 k-points) to 23 s (bands at 320 k-points) on 16 vCPUs, summing to 61 s.", "BoltzTraP2, band interpolation and Boltzmann transport, 2 runs (7 atoms, 8 bands): 9 s (192 irreducible k-points) and 10 s (554 irreducible k-points) on 4 vCPUs (Intel Xeon).", "Together these used 18 vCPU-minutes."]}}